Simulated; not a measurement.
{"formula": "PdPt4Au", "space_group": "P4/mmm", "property": "Bader charges", "method": {"name": "r²SCAN, with Bader's analysis of the density", "program": "our DFT code", "known_error": "In our tests on over 100 crystals, our DFT code's and VASP's mean charges of an element differed by 0.01 e in the median, and by about 0.3 e at most, in perchlorates, where our DFT code's match a calculation with all the electrons."}, "notes": ["A Bader charge is not an oxidation state: in a salt it's usually smaller, and in an alloy it also counts how the atoms share the space.", "Our own script averages the atoms' charges, and gives any maximum of the density on a bond between two like atoms of a non-metal or metalloid to those atoms.", "Electrons between the atoms, as in an electride, count as an atom's unless the density has a maximum there.", "The values leave out spin–orbit coupling."], "caution": "The crystal's structure or ground state is in some doubt; see the notes after the results.", "structure": {"cell": {"a": 2.791, "c": 11.997}, "sites": [["Pd", "1a", 0, 0, 0], ["Pt", "2g", 0, 0, 0.3249], ["Pt", "2h", 0.5, 0.5, 0.1616], ["Au", "1d", 0.5, 0.5, 0.5]], "relaxed_in": "r²SCAN", "starting_structure": "a calculated one from the Alexandria database"}, "values": {"mean_charges_e": {"Pd": 0.14, "Pt": -0.04, "Au": 0.03}, "mean_basin_volumes_Å3": {"Pd": 13.9, "Pt": 15.9, "Au": 16.2}}, "ground_state": {"method": "r²SCAN", "program": "our DFT code", "energy_above_hull_meV_per_atom": 56, "magnetic_order": "ferromagnetic", "kind_of_order_is_decided_in_this_method": false}, "notes_on_the_results": {"notes": ["The remaining notes are on the crystal's structure and ground state.", "The magnetic order is undecided, since the lowest states are too close to rank with confidence. DFT often gives a metal weak moments that the real one lacks, so this one's may not be real."]}, "run_times": {"this_property": ["Our DFT code, r²SCAN single point with Bader charges (6 atoms, 972 k-points, spin-polarised): 87 s on 4 vCPUs (AMD EPYC)."]}}